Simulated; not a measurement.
{"formula": "Ag3In(AsO4)2", "space_group": "C2/m", "property": "infrared spectrum", "method": {"name": "r²SCAN, from the harmonic vibrations at Γ and the Born charges", "program": "dft", "known_error": "In our tests of r²SCAN on 200 measured infrared and Raman lines of 41 crystals, half of the frequencies were within 1.6% and nine in ten within 7%, soft ones worst, but no intensity was compared with a measurement."}, "notes": ["By symmetry, the optical modes are 11Ag + 7Bg, seen in Raman spectra alone; and 8Au + 13Bu, seen in infrared spectra alone.", "Only a few kinds of bond are examined in naming a mode's motion, so it may also stretch others.", "The lines are at their harmonic, transverse frequencies, and a negative one is imaginary. Stability away from Γ wasn't calculated. Intensities are areas, averaged over directions and for a mole of the formula as it's written. A relative one has the largest as 100, and is null where symmetry forbids the line. Brackets give the direction of the field that is absorbed. Only the main shares of the kinetic energy are given.", "The remaining notes are on the crystal's structure and ground state.", "r²SCAN puts Cu's and Ag's filled d levels too high, so such a compound's gap is typically 0.8 to 1.5 eV too narrow, and can close."], "caution": "Some of these results are doubtful; see the notes after them.", "values": {"infrared_active_lines": 21, "strongest_line_cm-1": null, "as_calculated_for_the_unstable_structure": {"strongest_line_cm-1": 746, "its_intensity_km_per_mol": 1590, "total_intensity_km_per_mol": 7218, "highest_polar_longitudinal_frequency_cm-1": 874, "lines": [{"frequency_cm-1": -32, "symmetry": "Au (∥ b)", "relative_intensity": 3, "raman_active": false, "kinetic_energy": "Ag 57%, O 31%"}, {"frequency_cm-1": 42, "symmetry": "Bg", "relative_intensity": null, "raman_active": true, "kinetic_energy": "Ag 72%, O 27%"}, {"frequency_cm-1": 45, "symmetry": "Ag", "relative_intensity": null, "raman_active": true, "kinetic_energy": "Ag 89%"}, {"frequency_cm-1": 47, "symmetry": "Au (∥ b)", "relative_intensity": 2, "raman_active": false, "kinetic_energy": "Ag 83%"}, {"frequency_cm-1": 55, "symmetry": "Bg", "relative_intensity": null, "raman_active": true, "kinetic_energy": "O 71%, Ag 28%", "motion": "turns AsO₄ groups"}, {"frequency_cm-1": 60, "symmetry": "Bu (⊥ b)", "relative_intensity": 1, "raman_active": false, "kinetic_energy": "Ag 85%"}, {"frequency_cm-1": 76, "symmetry": "Ag", "relative_intensity": null, "raman_active": true, "kinetic_energy": "Ag 75%"}, {"frequency_cm-1": 76, "symmetry": "Bu (⊥ b)", "relative_intensity": 2, "raman_active": false, "kinetic_energy": "Ag 87%"}, {"frequency_cm-1": 86, "symmetry": "Au (∥ b)", "relative_intensity": 0, "raman_active": false, "kinetic_energy": "O 75%", "motion": "turns AsO₄ groups"}, {"frequency_cm-1": 106, "symmetry": "Bu (⊥ b)", "relative_intensity": 0, "raman_active": false, "kinetic_energy": "Ag 43%, In 38%"}, {"frequency_cm-1": 137, "symmetry": "Bg", "relative_intensity": null, "raman_active": true, "kinetic_energy": "As 52%, O 48%", "motion": "shifts AsO₄ groups"}, {"frequency_cm-1": 153, "symmetry": "Au (∥ b)", "relative_intensity": 13, "raman_active": false, "kinetic_energy": "O 71%, In 27%"}, {"frequency_cm-1": 154, "symmetry": "Bu (⊥ b)", "relative_intensity": 2, "raman_active": false, "kinetic_energy": "Ag 59%, In 34%"}, {"frequency_cm-1": 180, "symmetry": "Ag", "relative_intensity": null, "raman_active": true, "kinetic_energy": "As 52%, O 40%", "motion": "shifts AsO₄ groups"}, {"frequency_cm-1": 184, "symmetry": "Ag", "relative_intensity": null, "raman_active": true, "kinetic_energy": "As 48%, O 27%, Ag 26%", "motion": "shifts AsO₄ groups"}, {"frequency_cm-1": 190, "symmetry": "Bu (⊥ b)", "relative_intensity": 12, "raman_active": false, "kinetic_energy": "As 33%, In 31%, O 19%"}, {"frequency_cm-1": 205, "symmetry": "Au (∥ b)", "relative_intensity": 17, "raman_active": false, "kinetic_energy": "O 67%, In 30%"}, {"frequency_cm-1": 209, "symmetry": "Bu (⊥ b)", "relative_intensity": 22, "raman_active": false, "kinetic_energy": "In 40%, O 26%, As 23%"}, {"frequency_cm-1": 237, "symmetry": "Bg", "relative_intensity": null, "raman_active": true, "kinetic_energy": "O 96%", "motion": "turns AsO₄ groups"}, {"frequency_cm-1": 290, "symmetry": "Bu (⊥ b)", "relative_intensity": 8, "raman_active": false, "kinetic_energy": "O 82%", "motion": "stretches Ag–O"}, {"frequency_cm-1": 306, "symmetry": "Ag", "relative_intensity": null, "raman_active": true, "kinetic_energy": "O 92%", "motion": "turns AsO₄ groups"}, {"frequency_cm-1": 307, "symmetry": "Au (∥ b)", "relative_intensity": 21, "raman_active": false, "kinetic_energy": "O 60%, As 36%", "motion": "bends AsO₄ groups"}, {"frequency_cm-1": 333, "symmetry": "Bg", "relative_intensity": null, "raman_active": true, "kinetic_energy": "O 78%, As 22%", "motion": "bends AsO₄ groups"}, {"frequency_cm-1": 349, "symmetry": "Ag", "relative_intensity": null, "raman_active": true, "kinetic_energy": "O 93%", "motion": "bends AsO₄ groups"}, {"frequency_cm-1": 353, "symmetry": "Bu (⊥ b)", "relative_intensity": 15, "raman_active": false, "kinetic_energy": "O 76%, As 17%", "motion": "bends AsO₄ groups"}, {"frequency_cm-1": 370, "symmetry": "Bg", "relative_intensity": null, "raman_active": true, "kinetic_energy": "O 97%", "motion": "bends AsO₄ groups"}, {"frequency_cm-1": 391, "symmetry": "Au (∥ b)", "relative_intensity": 0, "raman_active": false, "kinetic_energy": "O 87%", "motion": "bends AsO₄ groups"}, {"frequency_cm-1": 408, "symmetry": "Ag", "relative_intensity": null, "raman_active": true, "kinetic_energy": "O 83%, As 17%", "motion": "bends AsO₄ groups"}, {"frequency_cm-1": 412, "symmetry": "Bu (⊥ b)", "relative_intensity": 36, "raman_active": false, "kinetic_energy": "O 87%", "motion": "bends AsO₄ groups"}, {"frequency_cm-1": 460, "symmetry": "Bu (⊥ b)", "relative_intensity": 35, "raman_active": false, "kinetic_energy": "O 78%, As 15%", "motion": "bends AsO₄ groups"}, {"frequency_cm-1": 463, "symmetry": "Ag", "relative_intensity": null, "raman_active": true, "kinetic_energy": "O 89%", "motion": "bends AsO₄ groups"}, {"frequency_cm-1": 726, "symmetry": "Bg", "relative_intensity": null, "raman_active": true, "kinetic_energy": "O 82%, As 18%", "motion": "stretches As–O antisymmetrically"}, {"frequency_cm-1": 746, "symmetry": "Au (∥ b)", "relative_intensity": 100, "raman_active": false, "kinetic_energy": "O 82%, As 18%", "motion": "stretches As–O antisymmetrically"}, {"frequency_cm-1": 778, "symmetry": "Ag", "relative_intensity": null, "raman_active": true, "kinetic_energy": "O 81%, As 19%", "motion": "stretches As–O antisymmetrically"}, {"frequency_cm-1": 786, "symmetry": "Bu (⊥ b)", "relative_intensity": 57, "raman_active": false, "kinetic_energy": "O 89%", "motion": "stretches As–O"}, {"frequency_cm-1": 821, "symmetry": "Bu (⊥ b)", "relative_intensity": 80, "raman_active": false, "kinetic_energy": "O 83%, As 17%", "motion": "stretches As–O antisymmetrically"}, {"frequency_cm-1": 825, "symmetry": "Ag", "relative_intensity": null, "raman_active": true, "kinetic_energy": "O 98%", "motion": "stretches As–O symmetrically"}, {"frequency_cm-1": 836, "symmetry": "Bu (⊥ b)", "relative_intensity": 27, "raman_active": false, "kinetic_energy": "O 92%", "motion": "stretches As–O"}, {"frequency_cm-1": 841, "symmetry": "Ag", "relative_intensity": null, "raman_active": true, "kinetic_energy": "O 81%, As 19%", "motion": "stretches As–O antisymmetrically"}]}}, "structure": {"cell": {"a": 9.048, "b": 5.743, "c": 7.259, "beta": 92.7}, "sites": [["Ag", "2a", 0, 0, 0], ["Ag", "4i", 0.3215, 0, 0.8123], ["In", "2c", 0, 0, 0.5], ["As", "4i", 0.3443, 0, 0.2963], ["O", "4i", 0.2388, 0, 0.4816], ["O", "4i", 0.2386, 0, 0.1002], ["O", "8j", 0.0391, 0.2657, 0.7072]], "relaxed_in": "r²SCAN", "starting_structure": "a calculated one, made by putting other elements into a structure from the Materials Project or the Crystallography Open Database and relaxing it with the learned potential PET-OMat"}, "ground_state": {"method": "r²SCAN", "program": "dft", "energy_above_hull_meV_per_atom": 10, "magnetic_order": "none"}, "notes_on_the_results": {"notes": ["No line or strength counts as a value, since the structure is unstable.", "The Born charges, as means over directions and each element's atoms, are 1.37 for Ag, 3.68 for In, 3.60 for As and −1.87 for O. A line's dipole needn't follow from the mean Born charges, since their principal values run from 1.08 to 1.74 for Ag and from −2.83 to −1.17 for O.", "An imaginary frequency means that in r²SCAN the crystal would distort along that vibration. Moving the atoms along the vibration at 32i cm⁻¹ would lower the space group to C2."]}, "run_times": {"this_property": ["r²SCAN DFPT Γ-point phonons, permittivity and Born charges with their ground state (14 atoms, 147 k-points, further k-points of its own for the field's response): 87 s on 16 vCPUs (AMD EPYC).", "r²SCAN DFPT Γ-point phonons with their ground state (14 atoms, 480 k-points): 86 s on 16 vCPUs (AMD EPYC).", "Together these used 46 vCPU-minutes."]}}